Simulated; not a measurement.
{"formula": "Sr2ZnGeN", "space_group": "P2_1/m", "property": "electric field gradients and quadrupole couplings", "method": {"name": "r²SCAN", "program": "dft", "known_error": "In our tests on 74 crystals, none a known magnet or with a U, 83 quadrupole couplings lay typically 10% from the measured ones, but small ones can be far off, and in four salts with nearly degenerate d orbitals Fe's Mössbauer splittings were mostly 1.6 to 3 times too large."}, "notes": ["The gradients are for atoms at rest. Vzz is the tensor's principal value of largest size. A coupling is the size of eQVzz/h, for the isotope's tabulated quadrupole moment Q (Stone, IAEA, INDC(NDS)-0833, 2021). A site's number counts its element's sites in the structure's order.", "The gradients are those of the magnetic state, whose order, uneven filling of the orbitals or slight distortion can give a site a gradient or an asymmetry that the structure's symmetry forbids. Where it makes a site's atoms differ, the largest is given. An NQR line leaves out the hyperfine field of that order, which would split it."], "caution": "Some of these results are doubtful; see the notes after them.", "values": {"sites": {"Sr1": {"Vzz_1e21_V_per_m2": 6.26, "asymmetry": 0.29, "isotope": "87Sr", "quadrupole_coupling_size_MHz": 46.2, "highest_NQR_line_MHz": 7.64}, "Sr2": {"Vzz_1e21_V_per_m2": -1.52, "asymmetry": 0.39, "isotope": "87Sr", "quadrupole_coupling_size_MHz": 11.2, "highest_NQR_line_MHz": 1.84}, "Zn": {"Vzz_1e21_V_per_m2": -13.3, "asymmetry": 0.62, "isotope": "67Zn", "quadrupole_coupling_size_MHz": 39.4, "highest_NQR_line_MHz": 11.1}, "Ge": {"Vzz_1e21_V_per_m2": 15.7, "asymmetry": 0.28, "isotope": "73Ge", "quadrupole_coupling_size_MHz": 74.4, "highest_NQR_line_MHz": 12.3}, "N": {"Vzz_1e21_V_per_m2": 2.06, "asymmetry": 0.17, "Vzz_axis": "towards a neighbouring Zn", "isotope": "14N", "quadrupole_coupling_size_MHz": 1.02, "highest_NQR_line_MHz": 0.808}}}, "structure": {"cell": {"a": 7.159, "b": 3.818, "c": 9, "beta": 108.99}, "sites": [["Sr", "2e", 0.1841, 0.25, 0.3726], ["Sr", "2e", 0.1972, 0.25, 0.9689], ["Zn", "2e", 0.5437, 0.25, 0.7543], ["Ge", "2e", 0.6918, 0.25, 0.3018], ["N", "2e", 0.8249, 0.25, 0.8303]], "relaxed_in": "r²SCAN", "starting_structure": "a calculated one from the Alexandria database"}, "ground_state": {"method": "r²SCAN", "program": "dft", "energy_above_hull_meV_per_atom": 53, "magnetic_order": "ferromagnetic", "kind_of_order_is_decided_in_this_method": false}, "notes_on_the_results": {"notes": ["By Löwdin's projections, N's p orbital along the axis of Vzz holds 1.42 electrons, and the two across it 1.47 each on average. These counts move charge from anions to cations, so they compare only between sites with like neighbours, and to about 0.03 electron. In our tests an imbalance of under 0.2 electron followed the gradient poorly.", "At Sr1, Sr2, Zn and Ge, a coarser mesh of k-points may change the gradient by up to a quarter, or by 0.04 × 10²¹ V/m² where it is small.", "The remaining notes are on the crystal's structure and ground state.", "The magnetic order is undecided, since a rougher run with opposed spins, which are slight within the atomic spheres, ended near or below parallel spins and wasn't followed up. DFT often gives a metal weak moments that the real one lacks, so this one's may not be real."]}, "run_times": {"this_property": ["r²SCAN single point with electric field gradients, 2 runs (10 atoms, spin-polarised): 80 s (840 k-points) and 2.5 min (1,620 k-points) on 16 vCPUs (AMD EPYC).", "r²SCAN single point (10 atoms, 384 k-points, spin-polarised): 47 s on 16 vCPUs (AMD EPYC).", "Together these used 73 vCPU-minutes."]}}